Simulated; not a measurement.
{"formula": "AgInHfS4", "space_group": "Imma", "property": "elastic stiffness", "method": {"name": "r²SCAN, from the stresses under strains of about 1% with the atoms relaxed, at 0 K", "program": "dft", "known_error": "In our tests of r²SCAN on semiconductors and insulators without moments, the bulk modulus was typically 6% from the measured one (167 crystals), and the shear modulus 4%, mostly too high (57)."}, "notes": ["The constants are the independent ones, in Voigt's notation, with x along a and y in the plane of a and b.", "The first three moduli are a polycrystal's, as Hill's means of Reuss's and Voigt's bounds, and they give the sound speeds and the Debye temperature. The hydrostatic bulk modulus is a single crystal's, in the limit of zero pressure. The minimum conductivity is Cahill's estimate of what vibrations alone would carry in the same solid fully disordered, at high temperature, and isn't the crystal's.", "An elastically stable crystal can still have unstable vibrations.", "The values leave out spin–orbit coupling.", "The remaining notes are on the crystal's structure and ground state.", "r²SCAN puts Cu's and Ag's filled d levels too high, so such a compound's gap is typically 0.6 to 1.1 eV too narrow, and can close."], "structure": {"cell": {"a": 7.488, "b": 7.605, "c": 11.055}, "sites": [["Ag", "4e", 0, 0.25, 0.6219], ["In", "4a", 0, 0, 0], ["Hf", "4c", 0.25, 0.25, 0.25], ["S", "8h", 0, 0.0212, 0.2471], ["S", "8i", 0.2347, 0.25, 0.0169]], "relaxed_in": "r²SCAN", "starting_structure": "a calculated one from the Alexandria database"}, "values": {"bulk_modulus_GPa": 73.3, "shear_modulus_GPa": 22.8, "young_modulus_GPa": 61.9, "poisson_ratio": 0.36, "elastically_stable": true, "elastic_constants_GPa": {"C11": 125, "C12": 42.2, "C13": 57.6, "C22": 111, "C23": 66.5, "C33": 91.6, "C44": 30.2, "C55": 30.8, "C66": 11.4}, "density_g_per_cm3": 5.59, "hydrostatic_bulk_modulus_GPa": 73.2, "bulk_modulus_bounds_GPa": [73.2, 73.4], "shear_modulus_bounds_GPa": [20.3, 25.2], "universal_anisotropy_index": 1.2, "bulk_over_shear_modulus": 3.22, "young_moduli_along_x_y_z_GPa": [88.4, 63.1, 42.2], "linear_compressibilities_along_x_y_z_per_TPa": [4.18, 4.32, 5.15], "longitudinal_sound_speed_km_per_s": 4.31, "transverse_sound_speed_km_per_s": 2.02, "mean_sound_speed_km_per_s": 2.27, "debye_temperature_K": 240, "minimum_lattice_thermal_conductivity_W_per_m_K": 0.58}, "ground_state": {"method": "r²SCAN", "program": "dft", "energy_above_hull_meV_per_atom": 17, "magnetic_order": "none"}, "run_times": {"this_property": ["r²SCAN relaxation in a fixed cell for the elastic constants, 7 runs (14 atoms, 180 k-points): from 17 s (3 steps) to 42 s (5 steps) on 16 vCPUs (AMD EPYC), summing to 3.7 min.", "r²SCAN single point for the elastic constants (14 atoms, 180 k-points): 25 s on 4 vCPUs (AMD EPYC).", "Together these used 61 vCPU-minutes."]}}